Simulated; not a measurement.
{"formula": "Ca3Cr2Si3O12", "space_group": "Ia-3d", "property": "relaxed structure and formation energy", "method": {"name": "r²SCAN+U (U = 1 eV on Cr)", "program": "dft", "known_error": "On oxides and halides with a U in our tests, it missed measured formation enthalpies by 0.03 eV per atom and volumes by 1% on average. Its competing phases and elements may have used one too. Put on one zero, their energies agreed within 0.13 meV per atom in nine of ten, but about one magnetic run in fifty ended in another state."}, "notes": ["A learned potential took the relaxation's first steps, and DFT finished it. No distortion of lower symmetry was looked for, except any that an order of spins or orbitals brings, so the crystal may be unstable against one.", "The hull is built from a list of measured and predicted phases of these elements, in the same method. Most of those were relaxed by a learned potential and then loosely by DFT, which in a few left the potential's cell as it was.", "The energies of the metals with a U, and of O₂, F₂ and Cl₂, each have a shift that is fitted to measured formation enthalpies.", "The formation energy is relative to fcc Ca, Cr's fitted energy, diamond Si and O₂'s fitted energy.", "Our list of phases has no other structure of this formula, so none was compared.", "In our tests on oxides, the gap in r²SCAN with a U missed measured ones by 0.5 eV on average, and was about as often too wide as too narrow.", "r²SCAN+U can choose the wrong magnetic order, or give one to a crystal that really has none."], "structure": {"cell": {"a": 12.008}, "sites": [["Ca", "24c", 0.125, 0, 0.25], ["Cr", "16a", 0, 0, 0], ["Si", "24d", 0.375, 0, 0.25], ["O", "96h", 0.0392, 0.0479, 0.6545]], "relaxed_in": "r²SCAN+U (U = 1 eV on Cr)", "before_relaxation": {"source": "a measured one from the Crystallography Open Database", "space_group": "Ia-3d", "cell": {"a": 11.997}, "sites": [["Ca", "24c", 0.125, 0, 0.25], ["Cr", "16a", 0, 0, 0], ["Si", "24d", 0.375, 0, 0.25], ["O", "96h", 0.0392, 0.0477, 0.6543]]}}, "values": {"formation_energy_eV_per_atom": -3.149, "energy_above_hull_meV_per_atom": 0, "band_gap_eV": 3.76, "gap_is_direct": true, "least_direct_gap_eV": 3.76, "density_g_per_cm3": 3.84, "volume_Å3_per_atom": 10.82, "magnetic_order": "antiferromagnetic", "kind_of_order_is_decided_in_this_method": true, "net_moment_μB_per_formula_unit": 0.0, "dimensions_of_bonding": 3, "is_polar": false, "nearest_neighbours_Å": {"Si–O": 1.64, "Cr–O": 2.0, "Ca–O": 2.35}, "neighbours": {"Ca": "8 O (4 at 2.35 and 4 at 2.50 Å)", "Cr": "6 O at 2.00 Å [CrO₆ octahedron]", "Si": "4 O at 1.64 Å [SiO₄ tetrahedron, angles 102 to 113°]", "O": "1 Si at 1.64 Å, 1 Cr at 2.00 Å (Si–O–Cr 134°) and 2 Ca at 2.35 and 2.50 Å"}, "shortest_distances_of_other_pairs_Å": {"Ca–Si": 3.0, "Ca–Cr": 3.36, "Cr–Si": 3.36, "Ca–Ca": 3.68, "Si–Si": 3.68}, "lowest_mixture_of_other_formulas": [{"formula": "CaSiO3", "space_group": "P-1", "share_of_atoms": 0.75, "formation_energy_eV_per_atom": -3.365, "structure_is_from": "the Materials Project"}, {"formula": "Cr2O3", "space_group": "R-3c", "share_of_atoms": 0.25, "formation_energy_eV_per_atom": -2.375, "structure_is_from": "the Materials Project"}], "energy_above_that_mixture_meV_per_atom": -31}, "measured": ["Measured at an unlisted temperature: a = 11.997 Å (Andrut and Wildner, Physics and Chemistry of Minerals, 2002; COD 9007149). The relaxed volume is 0.3% larger. In the measured cell, the relaxed fractional coordinates put every atom within 0.01 Å of its measured place.", "The measured bulk modulus is 164.2 GPa, with its pressure derivative fixed at 4, at 300 K, by x-ray diffraction under pressure, on a polycrystal (Gréaux and Yamada, Comptes Rendus Géoscience, 2019).", "The measured longitudinal speed of sound is 8.6 km/s, at room temperature, by Brillouin scattering (quoted by Conrad et al., American Mineralogist, 1999).", "The measured transverse speed of sound is 4.89 km/s, at room temperature, by Brillouin scattering (quoted by Conrad et al., American Mineralogist, 1999).", "The measured Debye temperature is 733 K, from the elastic constants, on a single crystal (assessed by Robie, USGS Open-File Report 88-663, 1988).", "The measured standard entropy is 16.04 J/(K·mol of atoms), at 298.15 K, from the low-temperature heat capacity (Klemme, American Mineralogist, 2005).", "The measured linear thermal expansion is (7.9 ± 0.7) × 10⁻⁶/K, at 300 K, by x-ray diffraction under pressure, on a polycrystal (Gréaux and Yamada, Comptes Rendus Géoscience, 2019).", "The measured refractive index is 1.865 (Huckenholz and Knittel, Contributions to Mineralogy and Petrology, 1975).", "Measured: density 3.9 g/cm³ (garnet (uvarovite), pure synthetic).", "Measured: density 3.848 g/cm³ (uvarovite garnet, X-ray density from cell).", "Measured: density 3.85 g/cm³ (uvarovite, garnet, single crystal, 298 K).", "Measured: formation enthalpy -6034.6 kJ/mol (uvarovite, 298 K).", "Measured: formation enthalpy -6034.6 kJ/mol, or -3.1272 eV/atom (uvarovite, 298 K).", "Measured: volume 10.79 Å³/atom (diffraction)."], "notes_on_the_results": {"notes": ["Through its 8 O, Ca shares edges with 4 Ca, 4 Cr and 2 Si, and corners with 4 Si. Through its 6 O, Cr shares edges with 6 Ca, and corners with 6 Si. Through its 4 O, Si shares edges with 2 Ca, and corners with 4 Ca and 4 Cr.", "The relaxed crystal is itself among the listed phases, one from the Materials Project, and the Materials Project or the COD lists a sample in its space group.", "Occupations of the d shells' natural orbitals, out of 1 for each spin, with U = 1 eV on Cr: Cr, majority 0.98 × 3, 0.29 × 2 and minority 0.23 × 2, 0.09 × 2, 0.08.", "The band gap is direct, at H."]}, "run_times": {"relaxation_and_ground_state": ["The learned potential PET-OMat, first guess at the structure, which DFT may not use (80 atoms): 15 s on 4 vCPUs (Intel Xeon).", "r²SCAN+U single point, 19 runs (spin-polarised): from 17 s (80 atoms, 3×3×3 k-mesh, light settings) to 71 s (80 atoms, 4×4×4 k-mesh) on 16 vCPUs (AMD EPYC), summing to 12 min.", "r²SCAN+U single point (80 atoms, 4×4×4 k-mesh, spin-polarised): 4 s on one H100 GPU.", "r²SCAN+U relaxation (80 atoms, 3×3×3 k-mesh, spin-polarised, 5 steps): 24 s on 16 vCPUs (AMD EPYC).", "r²SCAN+U single point (80 atoms, 3×3×3 k-mesh, light settings): 17 s on 16 vCPUs (AMD EPYC).", "r²SCAN+U single point with band energies, 2 runs (80 atoms, 4×4×4 k-mesh, spin-polarised): 35 s (bands at 2 k-points) and 59 s (bands at 8 k-points) on 16 vCPUs.", "r²SCAN+U single point with band energies (80 atoms, 4×4×4 k-mesh, bands at 8 k-points, spin-polarised): 5 s on one H100 GPU.", "Together these used 3.7 vCPU-hours and 9 s of an H100."]}}